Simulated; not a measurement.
{"material": "amorphous SiO₂/largely crystalline HfO₂ with an oxide layer of 75% Zr and 25% Gd", "family": "dipole layers between amorphous silica and largely crystalline hafnia", "design": {"dopant": "Gd", "codopant": "Zr", "share": 75}, "added_cations_1e14_per_cm2": {"Gd": 1.81, "Zr": 5.44}, "method": "Learned potentials made this structure. NEP89 quenched the two films, and PET-MAD relaxed them, and then, with every mass set to 25 u, melted the middle of the stack at 5000 K, held it at 3200 K for 4.5 ps, cooled it to 1400 K in 9 ps and then to 100 K, and relaxed it. r²SCAN in VASP at 420 eV (PAW, Γ point, dipole correction) then relaxed it for up to 12 steps, towards 0.12 eV/Å. Atoms tagged 0 stayed where the potentials put them, and those tagged 2 moved as one body. A threshold shift is the vacuum step of a blank, which is the same stack with a layer of HfO₂, less this stack's. The learned potential is poor for open 4f shells, so it melted Y in place of Gd, and only the DFT relaxation tells the two apart. There Gd is trivalent, with its 4f electrons held in the core, so their levels are left out of the gap. Our DFT code has no PAW file of Eu, Gd or Yb with 4f in the core, so VASP calculated these cells. The undoped ones are our DFT code's.", "check_against_measurements": "This method missed its check: for six elements, differences between mean shifts were 0.32 V off, where 0.25 was allowed and predicting no change gives 0.44. That supports a large change's direction, and not its size. The other quantities are unchecked. Measured with Gd alone, in other stacks: about −0.35 V from a cap of unknown dose, though +0.11 V without the gate's silicon overlayer (Caraveo-Frescas et al., Applied Physics Letters, 2012). No measured shift was compared for Zr.", "limits": "There is no silicon channel, gate metal or fixed charge, and the layer was put at the interface by hand. The potentials have no explicit long-range electrostatics. PET-MAD's energies favour large dipoles more than r²SCAN's do, so it probably exaggerates differences between layers. The slab's free faces can set its gap. The melt's height is fixed by an assumed volume for each oxide, which the added thickness mostly repeats.", "note": "This is one small glass. Its step scatters from glass to glass by 0.6 to 1.2 V, depending on the layer, so only the mean of many is a prediction. A state's shares are of its weight inside VASP's PAW spheres, and another division would give other shares.", "zero_of_the_shifts": "The blank only adds HfO₂ to HfO₂, which should shift nothing, yet its vacuum step lies 0.26 ± 0.05 V from that of the stack with no layer, for an unknown cause. So the zero of these shifts is unsure by about that much, and those from the blank were mostly more negative than the measured ones. This layer's mean shift is negative from the blank and positive from the stack with no layer, so the calculation doesn't show which way it moves a threshold.", "threshold_shift_of_all_cells_V": {"mean": -0.094, "standard_error": 0.072, "cells": 128, "mean_from_the_stack_with_no_layer": 0.171}, "r2SCAN": {"vacuum_step_hafnia_less_silica_eV": -2.335, "slab_gap_eV": 3.885, "highest_filled_state_shares": {"Si": 0.01, "O": 0.92, "Hf": 0.01, "Zr": 0.06, "Gd": 0.0}, "lowest_empty_state_shares": {"Si": 0.0, "O": 0.14, "Hf": 0.85, "Zr": 0.0, "Gd": 0.0}, "threshold_shift_V": 1.484, "largest_force_left_eV_per_angstrom": 0.383, "dopants": {"Gd": {"effective_coordination_number": 5.66, "oxygen_bond_angstrom": 2.313, "share_of_its_oxygens_on_Si": 0.09, "share_of_its_oxygens_on_Hf": 0.82}, "Zr": {"effective_coordination_number": 5.45, "oxygen_bond_angstrom": 2.09, "share_of_its_oxygens_on_Si": 0.16, "share_of_its_oxygens_on_Hf": 0.6}}, "Si_O_Si_bridges": 46, "oxygens_on_one_Si": 4, "O_O_bonds": 0}, "structure_from_the_learned_potentials": {"cell_angstrom": [10.5, 10.5, 29.0], "elements": "Si O Si O O O O O O Si O O O O Si Si O Si O Si O O O O Si O Si Si O O Si O O Si Si Si O O O Si O Si O O O Si Si Si Si O O O O O O O O O O O Si Si O O Si O O Si O O O O O O O Hf Hf O O Hf O O O Hf O O Hf O Hf O O Hf O Hf O O Hf Hf O O Hf O O Hf O O O O Hf Hf Hf O O O O O Hf O Hf O O O O O O O O Hf Hf O O O Hf Hf Hf O O O O O O Hf Hf O O Zr Zr O O O Zr O O O O Gd O Zr Zr Zr O O O O O O Gd", "tags": "00010100001101010001111001111001111101100101001000011001000111011110001111212111112121212121211111221211212122221112212222211211122122121222122211111111111111111111111", "positions_angstrom": [[9.522, 5.212, 6.31], [1.116, 10.161, 7.52], [8.882, 2.516, 6.303], [1.937, 9.89, 11.595], [2.77, 6.05, 5.477], [5.946, 3.518, 17.906], [8.828, 3.955, 5.526], [6.67, 3.954, 8.876], [2.35, 8.626, 5.595], [1.227, 9.735, 5.931], [0.223, 8.011, 12.378], [8.979, 6.075, 12.825], [7.623, 1.512, 6.036], [4.693, 7.91, 10.223], [9.323, 7.994, 6.249], [3.359, 4.399, 9.048], [2.025, 3.406, 5.215], [4.542, 7.228, 8.76], [2.175, 1.933, 7.266], [2.982, 0.423, 10.926], [8.752, 1.536, 10.391], [0.788, 1.819, 9.412], [2.549, 1.924, 11.369], [5.944, 7.46, 7.942], [6.15, 8.318, 6.562], [4.494, 0.116, 11.336], [9.204, 7.441, 12.021], [10.082, 8.128, 9.358], [2.874, 0.299, 9.304], [8.635, 5.38, 7.677], [1.447, 2.0, 5.808], [6.994, 10.151, 10.351], [6.11, 2.068, 10.801], [6.742, 9.053, 13.259], [9.097, 2.951, 11.156], [1.406, 2.781, 10.602], [1.71, 0.561, 5.088], [4.246, 3.086, 9.321], [4.811, 5.816, 12.277], [3.375, 7.465, 6.046], [9.518, 6.581, 5.467], [6.052, 0.529, 11.358], [7.717, 8.217, 6.142], [4.25, 5.706, 9.305], [3.365, 7.484, 7.671], [2.111, 4.739, 6.191], [1.543, 8.32, 11.455], [8.258, 4.146, 8.653], [6.875, 0.624, 7.202], [3.033, 4.495, 7.487], [9.944, 7.774, 7.756], [8.206, 3.263, 12.446], [0.166, 3.025, 11.589], [5.924, 9.937, 6.654], [8.842, 2.826, 7.901], [9.673, 9.655, 9.778], [4.935, 7.755, 5.59], [0.576, 4.932, 6.689], [10.242, 9.147, 5.561], [1.116, 7.967, 9.901], [8.392, 0.123, 9.661], [5.781, 2.667, 9.32], [5.98, 1.523, 8.194], [9.155, 7.24, 10.384], [4.458, 7.332, 11.778], [8.946, 4.183, 10.092], [8.107, 8.513, 12.548], [1.67, 0.915, 8.418], [10.326, 1.927, 5.931], [8.086, 10.448, 8.047], [2.034, 4.153, 9.972], [2.834, 7.493, 11.928], [3.64, 3.728, 14.987], [6.401, 3.596, 14.581], [1.404, 4.738, 23.908], [8.403, 10.409, 18.641], [8.409, 6.183, 22.378], [3.276, 0.982, 18.207], [1.701, 8.821, 16.436], [1.46, 5.235, 18.523], [1.531, 8.932, 19.559], [1.357, 1.235, 20.174], [6.652, 2.348, 21.902], [10.175, 2.608, 19.774], [1.397, 2.295, 23.845], [8.428, 9.035, 20.126], [3.153, 3.591, 23.484], [3.205, 6.514, 18.387], [6.654, 3.598, 23.488], [3.117, 3.807, 17.983], [4.907, 9.989, 23.905], [3.145, 2.414, 19.798], [10.151, 7.59, 21.887], [3.189, 7.861, 19.903], [1.465, 3.733, 19.958], [1.373, 1.821, 16.294], [10.177, 7.905, 19.81], [5.078, 10.326, 17.917], [6.657, 10.318, 22.091], [8.41, 9.995, 23.902], [6.507, 2.549, 19.745], [3.157, 5.062, 22.093], [3.56, 6.808, 14.48], [6.704, 7.785, 19.771], [10.154, 10.317, 22.081], [4.789, 3.776, 20.061], [3.152, 2.34, 21.897], [8.401, 6.713, 16.565], [4.907, 0.932, 22.382], [10.157, 8.844, 23.471], [1.405, 0.929, 22.37], [10.146, 2.344, 21.891], [9.874, 3.964, 14.765], [4.911, 5.946, 16.488], [8.421, 6.506, 20.169], [8.405, 2.302, 23.854], [4.907, 6.18, 22.381], [8.383, 1.228, 20.256], [3.158, 8.843, 23.475], [6.667, 7.596, 21.896], [3.16, 7.589, 21.892], [3.159, 10.314, 22.084], [4.901, 4.741, 23.913], [4.625, 8.741, 16.777], [4.93, 1.225, 20.217], [1.406, 7.547, 23.84], [4.79, 9.022, 19.562], [3.256, 2.489, 16.392], [8.511, 5.259, 18.237], [8.417, 7.552, 23.853], [6.656, 5.068, 22.099], [1.405, 6.458, 20.257], [8.405, 0.936, 22.376], [1.406, 6.175, 22.374], [4.876, 5.161, 18.513], [4.9, 2.298, 23.858], [8.292, 3.727, 19.633], [4.912, 7.548, 23.851], [8.406, 4.746, 23.909], [10.156, 5.062, 22.088], [4.96, 6.5, 20.252], [6.662, 8.845, 23.481], [10.152, 3.592, 23.48], [1.408, 9.989, 23.895], [9.94, 1.306, 18.202], [9.927, 2.746, 16.272], [8.195, 4.607, 13.907], [1.483, 6.042, 16.55], [6.636, 6.266, 18.359], [6.683, 6.128, 14.54], [3.148, 7.324, 16.263], [10.373, 3.947, 18.028], [5.414, 8.307, 12.677], [8.425, 1.485, 15.899], [8.165, 3.932, 16.757], [1.267, 10.482, 17.896], [4.935, 1.31, 16.292], [6.539, 7.366, 16.149], [6.719, 2.492, 16.193], [4.817, 5.244, 14.245], [6.86, 8.882, 14.87], [10.235, 6.471, 18.367], [6.584, 0.153, 12.852], [9.889, 9.105, 17.986], [6.913, 9.025, 18.037], [6.752, 1.097, 18.204], [10.408, 7.524, 16.357]]}, "structure_after_r2SCAN": {"cell_angstrom": [10.5, 10.5, 29.0], "elements": "Si O Si O O O O O O Si O O O O Si Si O Si O Si O O O O Si O Si Si O O Si O O Si Si Si O O O Si O Si O O O Si Si Si Si O O O O O O O O O O O Si Si O O Si O O Si O O O O O O O Hf Hf O O Hf O O O Hf O O Hf O Hf O O Hf O Hf O O Hf Hf O O Hf O O Hf O O O O Hf Hf Hf O O O O O Hf O Hf O O O O O O O O Hf Hf O O O Hf Hf Hf O O O O O O Hf Hf O O Zr Zr O O O Zr O O O O Gd O Zr Zr Zr O O O O O O Gd", "tags": "00010100001101010001111001111001111101100101001000011001000111011110001111212111112121212121211111221211212122221112212222211211122122121222122211111111111111111111111", "positions_angstrom": [[9.522, 5.212, 6.31], [1.116, 10.161, 7.52], [8.882, 2.516, 6.303], [1.865, 9.98, 11.599], [2.77, 6.05, 5.477], [5.78, 3.138, 17.248], [8.828, 3.955, 5.526], [6.67, 3.954, 8.876], [2.35, 8.626, 5.595], [1.227, 9.735, 5.931], [0.27, 8.052, 12.41], [9.137, 6.259, 13.188], [7.623, 1.512, 6.036], [4.713, 8.006, 10.15], [9.323, 7.994, 6.249], [3.346, 4.416, 9.046], [2.025, 3.406, 5.215], [4.542, 7.228, 8.76], [2.175, 1.933, 7.266], [2.962, 0.466, 10.935], [8.732, 1.511, 10.408], [0.784, 1.814, 9.419], [2.557, 1.978, 11.37], [5.944, 7.46, 7.942], [6.15, 8.318, 6.562], [4.45, 0.131, 11.402], [9.276, 7.426, 12.065], [10.064, 8.077, 9.369], [2.881, 0.32, 9.317], [8.635, 5.38, 7.677], [1.447, 2.0, 5.808], [6.918, 10.163, 10.319], [6.068, 2.074, 10.794], [6.768, 9.011, 13.138], [9.09, 2.948, 11.135], [1.39, 2.801, 10.598], [1.71, 0.561, 5.088], [4.233, 3.104, 9.312], [4.78, 5.783, 11.902], [3.375, 7.465, 6.046], [9.518, 6.581, 5.467], [6.006, 0.54, 11.345], [7.717, 8.217, 6.142], [4.229, 5.727, 9.307], [3.365, 7.484, 7.671], [2.111, 4.739, 6.191], [1.545, 8.399, 11.427], [8.258, 4.146, 8.653], [6.875, 0.624, 7.202], [3.033, 4.495, 7.487], [9.944, 7.774, 7.756], [8.155, 3.32, 12.371], [0.151, 3.002, 11.595], [5.924, 9.937, 6.654], [8.842, 2.826, 7.901], [9.568, 9.564, 9.831], [4.935, 7.755, 5.59], [0.576, 4.932, 6.689], [10.242, 9.147, 5.561], [1.107, 8.019, 9.892], [8.349, 0.1, 9.668], [5.765, 2.676, 9.305], [5.98, 1.523, 8.194], [9.254, 7.103, 10.447], [4.465, 7.353, 11.645], [8.974, 4.18, 10.074], [8.117, 8.514, 12.374], [1.67, 0.915, 8.418], [10.326, 1.927, 5.931], [8.086, 10.448, 8.047], [2.015, 4.173, 9.97], [2.869, 7.616, 11.82], [3.475, 3.298, 14.366], [6.176, 3.387, 14.088], [1.179, 4.401, 23.215], [8.199, 10.015, 17.98], [8.184, 5.846, 21.685], [3.078, 0.595, 17.538], [1.468, 8.382, 15.779], [1.225, 4.869, 17.861], [1.306, 8.542, 18.868], [1.146, 0.876, 19.505], [6.427, 2.01, 21.209], [9.966, 2.224, 19.099], [1.172, 1.958, 23.152], [8.225, 8.657, 19.47], [2.928, 3.253, 22.791], [2.985, 6.092, 17.764], [6.429, 3.26, 22.795], [2.922, 3.398, 17.32], [4.682, 9.652, 23.212], [2.923, 2.04, 19.111], [9.926, 7.253, 21.194], [2.96, 7.485, 19.228], [1.25, 3.358, 19.274], [1.188, 1.411, 15.616], [9.963, 7.529, 19.086], [4.866, 9.956, 17.255], [6.432, 9.98, 21.398], [8.185, 9.658, 23.209], [6.299, 2.168, 19.065], [2.932, 4.724, 21.4], [3.17, 6.279, 13.925], [6.492, 7.411, 19.131], [9.929, 9.979, 21.388], [4.58, 3.401, 19.387], [2.927, 2.003, 21.204], [8.214, 6.222, 15.915], [4.682, 0.595, 21.689], [9.932, 8.507, 22.778], [1.18, 0.592, 21.677], [9.921, 2.007, 21.198], [9.91, 3.865, 14.426], [4.681, 5.549, 15.883], [8.19, 6.136, 19.483], [8.18, 1.965, 23.161], [4.682, 5.843, 21.688], [8.164, 0.854, 19.578], [2.934, 8.506, 22.782], [6.442, 7.258, 21.203], [2.936, 7.252, 21.199], [2.934, 9.976, 21.391], [4.676, 4.404, 23.22], [4.442, 8.343, 16.129], [4.714, 0.867, 19.545], [1.182, 7.21, 23.147], [4.518, 8.663, 18.872], [3.06, 2.075, 15.74], [8.32, 4.885, 17.576], [8.192, 7.214, 23.16], [6.431, 4.731, 21.406], [1.173, 6.096, 19.583], [8.18, 0.599, 21.683], [1.181, 5.838, 21.681], [4.665, 4.764, 17.854], [4.675, 1.961, 23.165], [8.065, 3.332, 18.936], [4.687, 7.211, 23.158], [8.181, 4.408, 23.216], [9.931, 4.725, 21.395], [4.747, 6.149, 19.582], [6.437, 8.508, 22.788], [9.928, 3.254, 22.787], [1.183, 9.652, 23.202], [9.722, 0.921, 17.542], [9.811, 2.375, 15.635], [8.062, 4.56, 13.91], [1.276, 5.625, 15.923], [6.418, 5.916, 17.694], [6.436, 5.961, 14.043], [2.911, 6.914, 15.679], [10.13, 3.555, 17.403], [5.419, 8.256, 12.624], [8.264, 1.179, 15.218], [7.95, 3.633, 15.986], [1.035, 10.065, 17.176], [4.74, 0.9, 15.625], [6.315, 7.066, 15.701], [6.513, 2.082, 15.517], [4.631, 4.892, 13.725], [6.95, 8.722, 14.718], [10.014, 6.065, 17.69], [6.584, 0.128, 12.824], [9.63, 8.7, 17.305], [6.676, 8.635, 17.455], [6.549, 0.701, 17.53], [10.193, 7.046, 15.392]]}, "run_times": ["melt and quench of 2 cells with the learned potential PET-MAD, 64 runs (167 atoms): 2,199 to 8,080 s each on 4 vCPUs (AMD EPYC, Intel Xeon).", "r²SCAN relaxation in VASP, 128 runs (167 atoms): 835 to 5,429 s each on 16 vCPUs (AMD EPYC, Intel Xeon).", "HSE06 single point in VASP, 4 runs (167 atoms): 1,705 to 3,071 s each on 16 vCPUs (AMD EPYC, Intel Xeon)."]}